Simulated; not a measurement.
{"guest": "Sc", "face": "NiSi(111)", "about": "Sc in place of Ni, from the face inwards. That bears on whether it gathers at the face of a growing film of NiSi, or is buried in it. The face was cut from the crystal with a = 5.16, b = 3.36, c = 5.60 Å, with Ni and Si outermost.", "method": "Plane-wave PAW DFT in VASP 6.6.1, with its usual datasets at 450 eV. rev-vdW-DF2 made the structures, from the proposals of the learned potential PET-MAD. RPBE, BEEF-vdW and r²SCAN+rVV10 are single points on those, with all lengths scaled to each one's own lattice. The face is an ideal one, in a small cell with no other defect, and energies are electronic unless they say otherwise. The slab is Ni36Si40, 10.7 Å thick with its lowest 26 atoms held, in a cell of 0.77 nm² by 24.3 Å. Its k-mesh is 2×3 shifted for structures and 4×5 shifted for energies, which are extrapolated from a Gaussian smearing of 0.2 eV, and have a dipole correction. The slab's runs have no spin, and each state was tested for a magnet from one start in rev-vdW-DF2. As the clean slab relaxed, an atom moved by 0.33 Å from the ideal cut. Against rev-vdW-DF2's, lengths are +1.0% in RPBE, +0.5% in BEEF-vdW, -0.8% in r²SCAN+rVV10. The guest is counted from solid Sc, and the atom that it replaces from ferromagnetic solid Ni, which needn't be in equilibrium with this compound.", "search": "One Ni atom was replaced in each of 4 of its planes. At each site, PET-MAD relaxed 32 starts up to 1.5 Å off the site, and DFT the lowest one or two that stayed within 2.4 Å of it and left the other atoms on theirs. Any structure in which whole planes of the film had slid was set aside, even if lower, since these values are for the unfaulted film. The guest may be lower between the atoms, on top of the face, or where a neighbour has filled the site, none of which is sought here, and nor is any barrier.", "known_errors": ["Our check against measurements, mostly quoted ones, had only lone atoms in pure metals, with no halogen and only two on a lattice site. It added the interstitials' zero-point energies. For the deepest H's energy against the enthalpy of solution in the bulk, in 14 cases (H), rev-vdW-DF2 was off by a mean 0.11 eV (24% of their mean size), and by 21% in the changes between them, which met our mark. The first figure is 42% in RPBE, 52% in BEEF-vdW and 23% in r²SCAN+rVV10. For the face's state against the deepest, beside the enthalpy of segregation, in 15 cases (C, S, Si and H), rev-vdW-DF2 was off by a mean 0.29 eV (23% of their mean size), and by 56% in the changes between them, which missed our mark. The first figure is 25% in RPBE, 25% in BEEF-vdW and 30% in r²SCAN+rVV10. Those on a lattice site were off by 0.70 eV (50%) and 0.75 eV (79%), against measurements that we had marked beforehand as weak.", "In random samples, the differences between a case's states and tops moved by a mean 0.01 eV (1% of their mean size) and at most 0.10 eV, in 174 cases, with two more k-points each way in rev-vdW-DF2. Lone atoms' formation energies then moved by a mean 0.01 eV (1% of their mean size) and at most 0.14 eV, in 171 cases. The Bader charges' grid wasn't tested.", "Our DFT code, a second code with its own datasets, differed on the energies between states and tops by a mean 0.02 eV (1% of their mean size) and at most 0.14 eV, in 122 cases, and in r²SCAN+rVV10 by a mean 0.02 eV (1% of their mean size) and at most 0.15 eV, in 122 cases. It didn't repeat the formation energies.", "On lattice sites, a larger slab moved those differences in rev-vdW-DF2 by a mean 0.11 eV (13% of their mean size) and at most 0.53 eV, in 18 cases, and the formation energies by a mean 0.09 eV (5% of their mean size) and at most 0.59 eV, in 20 cases.", "Between the atoms, a larger slab moved those differences in rev-vdW-DF2 by a mean 0.08 eV (4% of their mean size) and at most 0.37 eV, in 9 cases, and the formation energies by a mean 0.05 eV (4% of their mean size) and at most 0.20 eV, in 9 cases.", "With three times the starts, on the same potential, 1 of 119 states and 1 of 15 tops were new or over 0.05 eV lower."], "sites": [{"site_under_the_outermost_atoms_Å": 0.3, "the_guest_lies": "beside or over the vacancy, rather than in it", "formation_energy_eV": {"rev-vdW-DF2": -0.18, "RPBE": -0.21, "BEEF-vdW": -0.31, "r²SCAN+rVV10": -0.25, "range": "0.13 eV, 55% of their mean size", "signs": "agree"}, "energy_over_that_at_4.0_Å_eV": {"rev-vdW-DF2": -1.89, "RPBE": -1.96, "BEEF-vdW": -1.97, "r²SCAN+rVV10": -2.29, "range": "0.40 eV, 20% of their mean size", "signs": "agree"}, "in_rev-vdW-DF2": {"move_off_the_site_Å": 1.36, "height_over_the_clean_face's_outermost_atoms_Å": -0.15, "nearest_neighbours_Å": {"Si": [2.58, 2.65, 2.67, 2.7, 3.11], "Ni": [2.86, 3.02, 3.05]}, "bader_charge_e": 1.38, "largest_move_of_a_film_atom_Å": 1.28, "it_and_its_neighbours_Å": "Sc 0.00 0.00 -0.15; Si -2.44 0.78 0.10; Si 2.49 0.86 -0.46; Si 0.85 1.05 -2.45; Si 1.68 -2.11 -0.06; Ni -0.17 -2.60 -1.35; Ni -1.49 1.07 -2.54; Ni -2.44 -1.15 -1.58; Si 0.68 3.03 -0.31"}}, {"site_under_the_outermost_atoms_Å": 0.5, "outcome": "No minimum was found with the guest on that site. DFT's starts ended 4 with one of the film's atoms moved by over 1.5 Å."}, {"site_under_the_outermost_atoms_Å": 1.7, "the_guest_lies": "beside or over the vacancy, rather than in it", "formation_energy_eV": {"rev-vdW-DF2": 0.46, "RPBE": 0.45, "BEEF-vdW": 0.37, "r²SCAN+rVV10": 0.49, "range": "0.12 eV, 27% of their mean size", "signs": "agree"}, "energy_over_that_at_4.0_Å_eV": {"rev-vdW-DF2": -1.25, "RPBE": -1.3, "BEEF-vdW": -1.29, "r²SCAN+rVV10": -1.56, "range": "0.31 eV, 23% of their mean size", "signs": "agree"}, "in_rev-vdW-DF2": {"move_off_the_site_Å": 0.94, "height_over_the_clean_face's_outermost_atoms_Å": -0.89, "nearest_neighbours_Å": {"Ni": [2.47, 2.93], "Si": [2.63, 2.65, 2.69, 2.77, 2.89, 2.99]}, "bader_charge_e": 1.38, "largest_move_of_a_film_atom_Å": 1.35, "it_and_its_neighbours_Å": "Sc 0.00 0.00 -0.89; Ni 2.07 -1.18 -1.56; Si -0.11 2.53 -0.19; Si -2.35 1.11 -0.36; Si 1.30 0.33 -3.22; Si -0.80 -1.82 1.04; Si -2.02 -1.38 -2.43; Ni -2.60 -1.17 -0.22; Si -1.69 1.66 -2.72"}}, {"site_under_the_outermost_atoms_Å": 4.0, "the_guest_lies": "in the site", "formation_energy_eV": {"rev-vdW-DF2": 1.72, "RPBE": 1.75, "BEEF-vdW": 1.66, "r²SCAN+rVV10": 2.05, "range": "0.39 eV, 22% of their mean size", "signs": "agree"}, "in_rev-vdW-DF2": {"move_off_the_site_Å": 0.41, "height_over_the_clean_face's_outermost_atoms_Å": -3.71, "nearest_neighbours_Å": {"Si": [2.52, 2.53, 2.57, 2.58, 2.65, 2.7], "Ni": [2.62, 2.63, 2.69, 2.87]}, "bader_charge_e": 1.26, "largest_move_of_a_film_atom_Å": 0.46, "it_and_its_neighbours_Å": "Sc 0.00 0.00 -3.71; Si -1.87 -0.46 -2.08; Si 1.91 1.50 -2.99; Si -0.60 1.29 -5.85; Si 1.45 -1.90 -2.74; Ni -2.32 1.11 -4.21; Ni -0.01 1.31 -1.43; Si -0.77 -2.01 -5.24; Ni 1.77 1.06 -5.44; Si 1.75 -1.25 -5.34; Ni -0.90 -2.58 -2.85"}}], "doubts": ["Some of these results are doubtful; see the notes after them."], "notes_on_the_results": {"doubts": ["The state at 0.3 Å has one of the film's atoms 1.3 Å off its site, so its energy includes that rearrangement.", "The state at 1.7 Å has one of the film's atoms 1.3 Å off its site, so its energy includes that rearrangement.", "The state at 1.7 Å isn't the lowest that was found. A structure with one of the film's atoms moved by over 1.5 Å lies 0.22 eV lower, in rev-vdW-DF2 on the structures' mesh, and such structures weren't sought for themselves.", "The state at 4.0 Å isn't the lowest that was found. A structure with one of the film's atoms moved by over 1.5 Å lies 0.71 eV lower, in rev-vdW-DF2 on the structures' mesh, and such structures weren't sought for themselves."]}, "run_times": ["rev-vdW-DF2 single points on a crystal at several volumes in VASP, 3 runs (1 to 8 atoms): 356 to 1,259 s each on 16 vCPUs (AMD EPYC).", "RPBE single points on a crystal at several volumes in VASP, 3 runs (1 to 8 atoms): 41 to 200 s each on 16 vCPUs (AMD EPYC).", "BEEF-vdW single points on a crystal at several volumes in VASP, 3 runs (1 to 8 atoms): 380 to 592 s each on 16 vCPUs (AMD EPYC).", "r²SCAN+rVV10 single points on a crystal at several volumes in VASP, 3 runs (1 to 8 atoms): 106 to 719 s each on 16 vCPUs (AMD EPYC).", "a search with the learned potential PET-MAD, 5 runs (76 atoms): 60 to 110 s each on 16 vCPUs (AMD EPYC).", "rev-vdW-DF2 relaxation of a slab in VASP, with the learned potential PET-MAD choosing the steps, 13 runs (76 atoms): 503 to 1,917 s each on 16 vCPUs (AMD EPYC, Intel Xeon).", "rev-vdW-DF2 single point on a slab in VASP, with Bader's charges by critic2, 6 runs (76 atoms): 514 to 1,490 s each on 16 vCPUs (AMD EPYC).", "RPBE, BEEF-vdW and r²SCAN+rVV10 single points on a slab in VASP, 4 runs (76 atoms): 2,668 to 4,659 s each on 16 vCPUs (AMD EPYC).", "rev-vdW-DF2 test for spin in VASP, 4 runs (76 atoms): 1,971 to 5,242 s each on 16 vCPUs (AMD EPYC)."]}